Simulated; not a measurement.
{"formula": "Mg3Sn5", "space_group": "Cmmm", "property": "orbital make-up of the electronic states", "method": {"name": "r²SCAN, with Löwdin's projections of the states", "program": "our DFT code", "known_error": "In our tests on 61 crystals, our DFT code and VASP agreed within 0.05 eV on a centre and 1 point on a share nine times in ten, but another choice of orbitals often changes a share by 10 to 60% of itself, and typically moves a centre by 0.1 eV, or by 0.3 for an early metal's d and 0.7 for a metal's p."}, "notes": ["Our DFT code projects the states on free atoms' orbitals, made orthogonal by Löwdin's method, and our own script averages over energy, so counts and shares are approximate.", "A shell's centre is the mean energy of the middle 80% of its filled states, over all its element's atoms, and its marks are the means around their 10% and 90% points. Its count includes its share of the bonds, so a formally empty shell has one too.", "Energies are from the Fermi level, and states are counted down to −17 eV. A shell may have gaps between its marks, so its centre is a mean and needn't be a level. Weight in a distant band can pull a mark far out, and the centre too.", "Densities of states are of both spins, and are converged to about 5%, except beside narrow peaks and in dips. Those at the Fermi level are averaged over about 0.1 eV, so beside a steep edge they take in its tail.", "The rest of the states lies in shells that aren't named, such as most elements' outer s, or in no orbital, as between the atoms. Most metals' empty p shells aren't projected on, so their neighbours' counts and shares take in part of that weight.", "These states are calculated without spin–orbit coupling, which would split Sn 5p.", "The remaining notes are on the crystal's structure and ground state.", "r²SCAN puts grey tin, the reference for Sn, about 0.1 eV per atom too far below white tin, the metal (against the real difference in Mehl et al., arXiv:2010.07168). So a metal's formation energy can be about 0.1 eV too high for each Sn atom, as our fit to measured intermetallics also finds, with a wide scatter. That changes its energy above the hull only where elemental Sn is a competing phase."], "structure": {"cell": {"a": 8.387, "b": 9.208, "c": 5.101}, "sites": [["Mg", "2a", 0, 0, 0], ["Mg", "4h", 0.3057, 0, 0.5], ["Sn", "2b", 0.5, 0, 0], ["Sn", "4e", 0.25, 0.25, 0], ["Sn", "4j", 0, 0.1884, 0.5]], "relaxed_in": "r²SCAN", "starting_structure": "a calculated one from the Alexandria database"}, "values": {"filled_shells": {"Sn 5s": {"electrons_per_atom": 1.7, "centre_eV": -6.94, "lower_mark_eV": -9.8, "upper_mark_eV": -2.1}, "Sn 5p": {"electrons_per_atom": 2.9, "centre_eV": -3.01, "lower_mark_eV": -7.5, "upper_mark_eV": -0.6}}, "states_at_the_fermi_level_per_eV_per_atom": 0.42, "mean_states_per_eV_per_atom_in_ranges_from_the_fermi_level": {"−1.5 to 0 eV": 0.44, "−0.3 to 0 eV": 0.4, "0 to 0.3 eV": 0.41, "0 to 1.5 eV": 0.43}, "shares_at_the_fermi_level_percent": {"Sn 5p": 70, "Sn 5s": 11, "the rest": 19}, "states_at_the_fermi_level_per_eV_per_atom_of_its_element": {"Sn 5s": 0.072, "Sn 5p": 0.47}}, "ground_state": {"method": "r²SCAN", "program": "our DFT code", "energy_above_hull_meV_per_atom": 151, "magnetic_order": "none"}, "notes_on_the_results": {"notes": ["Within 1.5 eV of the Fermi level the density of states, per eV and atom and averaged over about 0.1 eV, is highest (0.49) at −1.40 eV. Within 1.5 eV of the Fermi level it is lowest (0.39) at −0.20 eV."]}, "run_times": {"this_property": ["Our DFT code, r²SCAN single point with density of states (8 atoms, 252 k-points, 1,573-point k-mesh for the density of states): 17 s on 16 vCPUs (AMD EPYC)."]}}